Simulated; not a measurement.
{"formula": "Cu2CdGeSe4", "space_group": "I-42m", "property": "electric field gradients and quadrupole couplings", "method": {"name": "r²SCAN", "program": "dft", "known_error": "In our tests on 74 crystals, 83 quadrupole couplings of various elements lay typically 10% from the measured ones, and within 25% four times in five, though small ones can be far off."}, "notes": ["The gradients are for atoms at rest. Vzz is the tensor's principal value of largest size. A coupling is the size of eQVzz/h, for the isotope's tabulated quadrupole moment Q (Stone, IAEA, INDC(NDS)-0833, 2021).", "The remaining notes are on the crystal's structure and ground state.", "r²SCAN puts Cu's and Ag's filled d levels too high, so such a compound's gap is typically 0.6 to 1.1 eV too narrow, and can close."], "caution": "The crystal's structure or ground state is in some doubt; see the notes after the results.", "structure": {"cell": {"a": 5.774, "c": 11.083}, "sites": [["Cu", "4d", 0, 0.5, 0.25], ["Cd", "2a", 0, 0, 0], ["Ge", "2b", 0, 0, 0.5], ["Se", "8i", 0.2306, 0.2306, 0.3647]], "relaxed_in": "r²SCAN", "starting_structure": "a calculated one from the Materials Project"}, "values": {"sites": {"Cu": {"Vzz_1e21_V_per_m2": -0.64, "asymmetry": 0.0, "Vzz_axis": "along c", "isotope": "63Cu", "quadrupole_coupling_size_MHz": 3.39, "highest_NQR_line_MHz": 1.69}, "Cd": {"Vzz_1e21_V_per_m2": 4.14, "asymmetry": 0.0}, "Ge": {"Vzz_1e21_V_per_m2": -0.4, "asymmetry": 0.0, "isotope": "73Ge", "quadrupole_coupling_size_MHz": 1.91, "highest_NQR_line_MHz": 0.318}, "Se": {"Vzz_1e21_V_per_m2": 27.4, "asymmetry": 0.25}}}, "ground_state": {"method": "r²SCAN", "program": "dft", "energy_above_hull_meV_per_atom": 3, "magnetic_order": "none"}, "notes_on_the_results": {"notes": ["By Löwdin's projections, Cu's d orbitals hold 9.82 electrons, and dxy + dx²−y² − (dxz + dyz)/2 − dz² is −0.03, with z along the axis of Vzz. These counts move charge from anions to cations, so they compare only between sites with like neighbours, and to about 0.03 electron. A positive imbalance makes Vzz more positive, but uneven p orbitals, which aren't counted, often outweigh it.", "The remaining notes are on the crystal's structure and ground state.", "Learned potentials relaxed some other structures of this formula and put them higher, and DFT didn't calculate them, so one may still be lower."]}, "run_times": {"this_property": ["r²SCAN single point with electric field gradients (8 atoms, 200 k-points): 14 s on 4 vCPUs (AMD EPYC).", "r²SCAN single point (8 atoms, 200 k-points): 20 s on 4 vCPUs (AMD EPYC).", "Together these used 2.3 vCPU-minutes."]}}